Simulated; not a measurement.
{"material": "amorphous SiO₂/largely crystalline HfO₂ with an oxide layer of 75% Ga and 25% La", "family": "dipole layers between amorphous silica and largely crystalline hafnia", "design": {"dopant": "Ga", "codopant": "La", "share": 25}, "added_cations_1e14_per_cm2": {"Ga": 5.44, "La": 1.81}, "method": "Learned potentials made this structure. NEP89 quenched the two films, and PET-MAD relaxed them, and then, with every mass set to 25 u, melted the middle of the stack at 5000 K, held it at 3200 K for 4.5 ps, cooled it to 1400 K in 9 ps and then to 100 K, and relaxed it. r²SCAN at 500 eV (PAW, Γ point, dipole correction) then relaxed it for up to 12 steps, towards 0.12 eV/Å. Atoms tagged 0 stayed where the potentials put them, and those tagged 2 moved as one body. The undoped stacks' and crystalline oxides' values were calculated beforehand in the DFT code, with the same PAW files. A threshold shift is the vacuum step of a blank, which is the same stack with a layer of HfO₂, less this stack's.", "check_against_measurements": "This method missed its check: for six elements, differences between mean shifts were 0.32 V off, where 0.25 was allowed and predicting no change gives 0.44. That supports a large change's direction, and not its size. The other quantities are unchecked. No measured shift was compared for Ga.", "limits": "There is no silicon channel, gate metal or fixed charge, and the layer was put at the interface by hand. The potentials have no explicit long-range electrostatics. PET-MAD's energies favour large dipoles more than r²SCAN's do, so it probably exaggerates differences between layers. The slab's free faces can set its gap. The melt's height is fixed by an assumed volume for each oxide, which the added thickness mostly repeats.", "note": "This is one small glass. Its step scatters from glass to glass by 0.6 to 1.2 V, depending on the layer, so only the mean of many is a prediction. A state's shares are as the DFT code divides it among the atoms, and another division would give other shares.", "zero_of_the_shifts": "The blank only adds HfO₂ to HfO₂, which should shift nothing, yet its vacuum step lies 0.26 ± 0.05 V from that of the stack with no layer, for an unknown cause. So the zero of these shifts is unsure by about that much, and those from the blank were mostly more negative than the measured ones. This layer's mean shift is negative from the blank and positive from the stack with no layer, so the calculation doesn't show which way it moves a threshold.", "threshold_shift_of_all_cells_V": {"mean": -0.151, "standard_error": 0.07, "cells": 128, "mean_from_the_stack_with_no_layer": 0.114}, "r2SCAN": {"vacuum_step_hafnia_less_silica_eV": -0.324, "slab_gap_eV": 3.295, "highest_filled_state_shares": {"O": 0.94, "Si": 0.0, "Hf": 0.04, "La": 0.0, "Ga": 0.02}, "lowest_empty_state_shares": {"O": 0.05, "Si": 0.01, "Hf": 0.0, "La": 0.94, "Ga": 0.0}, "threshold_shift_V": -1.196, "largest_force_left_eV_per_angstrom": 0.111, "dopants": {"Ga": {"effective_coordination_number": 4.0, "oxygen_bond_angstrom": 1.868, "share_of_its_oxygens_on_Si": 0.45, "share_of_its_oxygens_on_Hf": 0.5}, "La": {"effective_coordination_number": 3.69, "oxygen_bond_angstrom": 2.363, "share_of_its_oxygens_on_Si": 0.86, "share_of_its_oxygens_on_Hf": 0.29}}, "Si_O_Si_bridges": 41, "oxygens_on_one_Si": 14, "O_O_bonds": 0}, "structure_from_the_learned_potentials": {"cell_angstrom": [10.5, 10.5, 29.0], "elements": "O Si O Si O O O Si O O Si Si O O Si Si O Si O Si O O O O O O Si O O Si Si O Si O O O O O O O O O Si O Si Si Si Si O O O O O O O O Si Si O O O O Si Si O O Si O O O O Si O O Hf O Hf O O O O O O O Hf Hf O Hf O O O O O O O O O O O Hf O Hf O O O Hf Hf O Hf O Hf O O O O Hf O O O O O Hf Hf Hf O Hf O Hf O O O O O Hf Hf O Hf Hf Hf O Hf O Hf O La O Ga O O Ga O O O Ga O O O La O O Ga Ga O Ga", "tags": "10011010111001110001011000111001110010000001100101111000100010110011111012112111111111122212211122222221211122212221212122211111222121122221112211111111111111111111", "positions_angstrom": [[4.617, 10.092, 13.378], [8.084, 5.656, 6.667], [2.458, 1.23, 7.863], [1.582, 2.236, 14.041], [4.184, 6.313, 10.015], [4.621, 7.228, 5.572], [2.495, 2.849, 9.967], [8.967, 0.831, 7.252], [3.127, 7.644, 14.702], [3.901, 7.088, 12.349], [3.057, 3.292, 11.449], [7.81, 8.662, 6.869], [7.625, 8.585, 8.502], [6.509, 8.442, 11.087], [3.089, 6.293, 11.226], [7.824, 8.444, 10.078], [8.011, 5.58, 8.296], [2.859, 3.557, 5.834], [8.404, 7.239, 6.34], [8.513, 8.991, 14.118], [5.014, 1.647, 7.31], [1.951, 9.749, 13.13], [9.086, 4.266, 13.256], [6.356, 9.006, 6.237], [0.539, 3.223, 8.032], [4.599, 8.04, 8.036], [6.024, 2.39, 11.218], [9.095, 4.596, 10.558], [6.538, 10.206, 18.388], [5.016, 5.669, 5.986], [3.93, 6.607, 8.462], [5.957, 0.83, 11.754], [1.224, 7.39, 9.263], [2.608, 4.84, 11.626], [9.648, 1.973, 6.303], [4.716, 5.544, 7.564], [0.571, 0.159, 11.1], [10.43, 6.488, 9.02], [6.643, 5.344, 5.902], [5.637, 10.237, 8.825], [2.336, 6.854, 8.22], [2.965, 3.714, 7.446], [6.07, 1.26, 8.457], [7.418, 2.943, 11.766], [4.264, 6.799, 13.944], [10.417, 3.417, 6.513], [4.815, 8.59, 6.506], [0.543, 10.437, 12.771], [9.85, 0.458, 8.546], [9.007, 9.45, 10.462], [8.546, 8.607, 15.726], [2.486, 2.47, 12.67], [1.836, 7.204, 10.763], [3.967, 4.629, 5.239], [7.546, 1.38, 7.81], [0.984, 8.976, 9.111], [6.003, 0.45, 13.466], [3.644, 0.997, 6.721], [3.87, 9.921, 6.291], [9.304, 4.615, 6.282], [4.682, 3.216, 11.601], [1.226, 3.705, 5.531], [9.019, 5.844, 9.536], [8.216, 4.361, 11.929], [8.76, 9.914, 6.464], [3.258, 1.998, 5.475], [10.367, 10.041, 9.782], [9.931, 2.273, 18.029], [5.989, 2.356, 9.622], [6.929, 5.338, 12.188], [0.331, 1.407, 13.431], [2.073, 2.758, 8.398], [4.215, 5.542, 17.821], [3.231, 9.175, 21.939], [5.204, 3.807, 18.37], [8.462, 7.838, 20.067], [1.478, 8.06, 22.224], [1.723, 5.429, 19.731], [1.508, 0.189, 19.831], [1.665, 8.969, 16.303], [7.272, 10.012, 13.795], [8.554, 5.289, 19.91], [5.008, 2.259, 19.977], [3.23, 7.861, 18.163], [3.07, 1.491, 19.626], [3.501, 6.409, 19.559], [10.373, 4.774, 18.229], [10.229, 0.148, 23.327], [8.478, 4.245, 23.753], [4.976, 4.244, 23.761], [6.88, 2.503, 18.078], [8.48, 1.439, 23.702], [1.481, 9.499, 23.751], [5.054, 7.804, 20.049], [5.106, 5.128, 20.029], [1.314, 2.633, 20.094], [10.228, 9.175, 21.938], [8.477, 9.497, 23.753], [4.978, 6.688, 23.704], [3.23, 5.395, 23.329], [10.226, 1.398, 21.743], [3.231, 0.144, 23.33], [1.476, 6.689, 23.696], [8.466, 2.577, 20.123], [1.474, 1.44, 23.7], [10.184, 1.09, 19.562], [10.288, 6.378, 19.577], [1.921, 5.543, 16.534], [6.729, 0.146, 23.33], [3.231, 3.925, 21.938], [8.477, 2.809, 22.227], [6.082, 1.878, 14.165], [6.725, 3.926, 21.94], [3.23, 1.398, 21.747], [4.979, 9.496, 23.757], [8.588, 3.797, 18.445], [6.723, 6.649, 21.748], [8.479, 0.009, 19.892], [6.726, 9.177, 21.937], [10.237, 9.915, 18.213], [10.228, 6.647, 21.743], [8.477, 8.06, 22.227], [6.727, 5.394, 23.331], [1.698, 9.228, 18.431], [6.88, 4.973, 18.09], [8.389, 9.019, 18.421], [6.744, 7.706, 17.997], [5.007, 8.929, 17.904], [1.481, 4.247, 23.753], [3.23, 6.648, 21.746], [4.982, 1.439, 23.706], [3.049, 3.058, 18.291], [8.48, 6.686, 23.697], [3.069, 9.88, 14.889], [6.77, 6.391, 19.599], [10.23, 3.923, 21.938], [4.978, 8.058, 22.228], [1.48, 2.809, 22.226], [10.23, 5.395, 23.326], [0.074, 6.596, 14.933], [6.876, 1.246, 19.622], [9.839, 9.623, 13.448], [4.978, 2.808, 22.23], [6.727, 1.4, 21.746], [4.546, 9.607, 10.809], [1.265, 7.928, 19.953], [3.539, 4.864, 16.199], [4.628, 9.492, 16.104], [2.459, 1.289, 15.03], [9.111, 6.861, 16.115], [8.636, 5.038, 15.86], [9.65, 7.318, 17.843], [3.588, 10.4, 18.528], [1.643, 7.171, 15.771], [8.397, 7.599, 13.317], [4.887, 3.588, 16.329], [1.073, 3.614, 14.696], [6.44, 4.014, 14.742], [5.799, 7.22, 14.019], [8.348, 6.972, 10.46], [1.432, 3.921, 18.677], [10.155, 4.75, 14.688], [4.185, 5.256, 14.44], [6.883, 7.126, 12.54]]}, "structure_after_r2SCAN": {"cell_angstrom": [10.5, 10.5, 29.0], "elements": "O Si O Si O O O Si O O Si Si O O Si Si O Si O Si O O O O O O Si O O Si Si O Si O O O O O O O O O Si O Si Si Si Si O O O O O O O O Si Si O O O O Si Si O O Si O O O O Si O O Hf O Hf O O O O O O O Hf Hf O Hf O O O O O O O O O O O Hf O Hf O O O Hf Hf O Hf O Hf O O O O Hf O O O O O Hf Hf Hf O Hf O Hf O O O O O Hf Hf O Hf Hf Hf O Hf O Hf O La O Ga O O Ga O O O Ga O O O La O O Ga Ga O Ga", "tags": "10011010111001110001011000111001110010000001100101111000100010110011111012112111111111122212211122222221211122212221212122211111222121122221112211111111111111111111", "positions_angstrom": [[4.847, 10.121, 13.239], [8.084, 5.656, 6.667], [2.458, 1.23, 7.863], [1.738, 2.368, 13.962], [4.192, 6.269, 9.996], [4.621, 7.228, 5.572], [2.547, 2.916, 9.95], [8.967, 0.831, 7.252], [3.305, 7.822, 14.637], [3.965, 7.259, 12.252], [3.169, 3.404, 11.4], [7.81, 8.662, 6.869], [7.625, 8.585, 8.502], [6.551, 8.523, 11.097], [3.128, 6.363, 11.22], [7.833, 8.491, 10.075], [8.011, 5.58, 8.296], [2.859, 3.557, 5.834], [8.404, 7.239, 6.34], [8.769, 9.162, 13.889], [5.014, 1.647, 7.31], [2.263, 10.012, 12.808], [9.257, 4.316, 13.267], [6.356, 9.006, 6.237], [0.539, 3.223, 8.032], [4.599, 8.04, 8.036], [6.119, 2.519, 11.14], [9.173, 4.652, 10.569], [6.79, 10.76, 18.066], [5.016, 5.669, 5.986], [3.93, 6.607, 8.462], [6.044, 0.972, 11.668], [1.224, 7.393, 9.259], [2.653, 4.918, 11.66], [9.648, 1.973, 6.303], [4.716, 5.544, 7.564], [0.635, 0.328, 10.952], [10.43, 6.488, 9.02], [6.643, 5.344, 5.902], [5.637, 10.237, 8.825], [2.336, 6.854, 8.22], [2.965, 3.714, 7.446], [6.07, 1.26, 8.457], [7.5, 3.049, 11.758], [4.416, 6.983, 13.831], [10.417, 3.417, 6.513], [4.815, 8.59, 6.506], [0.774, 10.611, 12.59], [9.85, 0.458, 8.546], [9.068, 9.439, 10.463], [8.773, 8.901, 15.504], [2.697, 2.528, 12.624], [1.849, 7.23, 10.753], [3.967, 4.629, 5.239], [7.546, 1.38, 7.81], [0.984, 8.976, 9.111], [6.204, 0.536, 13.327], [3.644, 0.997, 6.721], [3.87, 9.921, 6.291], [9.304, 4.615, 6.282], [4.794, 3.388, 11.48], [1.226, 3.705, 5.531], [9.015, 5.872, 9.533], [8.346, 4.432, 11.963], [8.76, 9.914, 6.464], [3.258, 1.998, 5.475], [10.392, 10.06, 9.754], [10.077, 2.806, 17.603], [6.073, 2.437, 9.55], [7.09, 5.419, 12.315], [0.5, 1.541, 13.312], [2.073, 2.758, 8.398], [4.424, 6.033, 17.475], [3.466, 9.794, 21.593], [5.468, 4.349, 18.124], [8.712, 8.421, 19.732], [1.714, 8.68, 21.878], [1.992, 6.021, 19.419], [1.726, 0.784, 19.485], [1.797, 9.243, 16.05], [7.56, 10.186, 13.495], [8.757, 5.865, 19.576], [5.262, 2.824, 19.645], [3.45, 8.373, 17.852], [3.296, 2.052, 19.294], [3.76, 6.955, 19.249], [10.603, 5.303, 18.029], [10.464, 0.767, 22.981], [8.713, 4.865, 23.407], [5.212, 4.864, 23.415], [7.126, 3.051, 17.701], [8.716, 2.059, 23.356], [1.716, 10.119, 23.405], [5.294, 8.402, 19.699], [5.351, 5.712, 19.728], [1.547, 3.242, 19.707], [10.463, 9.795, 21.592], [8.713, 10.117, 23.407], [5.213, 7.307, 23.358], [3.465, 6.014, 22.983], [10.461, 2.017, 21.397], [3.466, 0.764, 22.984], [1.711, 7.308, 23.35], [8.708, 3.158, 19.765], [1.71, 2.06, 23.354], [10.418, 1.712, 19.186], [10.522, 6.912, 19.32], [2.077, 5.688, 16.409], [6.964, 0.765, 22.984], [3.466, 4.545, 21.592], [8.712, 3.429, 21.881], [6.22, 1.904, 14.126], [6.96, 4.546, 21.594], [3.466, 2.018, 21.401], [5.214, 10.116, 23.411], [8.82, 4.384, 18.046], [6.958, 7.268, 21.402], [8.741, 0.59, 19.532], [6.961, 9.796, 21.591], [10.489, 10.482, 17.858], [10.464, 7.267, 21.397], [8.712, 8.68, 21.881], [6.962, 6.014, 22.985], [1.918, 9.764, 18.154], [7.077, 5.54, 17.764], [8.655, 9.587, 18.089], [7.014, 8.252, 17.68], [5.264, 9.456, 17.681], [1.717, 4.866, 23.407], [3.465, 7.268, 21.4], [5.217, 2.058, 23.36], [3.321, 3.605, 17.965], [8.715, 7.306, 23.351], [3.246, 10.054, 14.726], [7.032, 6.962, 19.28], [10.465, 4.543, 21.592], [5.214, 8.678, 21.882], [1.716, 3.429, 21.88], [10.465, 6.014, 22.98], [0.296, 6.784, 14.802], [7.145, 1.819, 19.284], [10.158, 9.678, 13.256], [5.213, 3.428, 21.884], [6.962, 2.02, 21.4], [4.5, 9.691, 10.917], [1.48, 8.52, 19.655], [3.733, 5.105, 15.984], [4.841, 9.91, 15.853], [2.582, 1.425, 14.968], [9.332, 7.174, 15.946], [8.905, 5.28, 15.838], [9.958, 7.825, 17.565], [3.838, 10.913, 18.268], [1.816, 7.398, 15.722], [8.599, 7.72, 13.195], [5.101, 3.882, 16.139], [1.269, 3.776, 14.572], [6.723, 4.011, 14.689], [5.918, 7.48, 13.922], [8.316, 6.993, 10.438], [1.752, 4.571, 18.262], [10.377, 4.932, 14.635], [4.315, 5.427, 14.226], [7.035, 7.236, 12.513]]}, "run_times": ["melt and quench of 2 cells with the learned potential PET-MAD, 64 runs (164 atoms): 2,254 to 5,695 s each on 4 vCPUs (AMD EPYC, Intel Xeon).", "r²SCAN relaxation, 128 runs (164 atoms): 129 to 1,368 s each on 16 vCPUs (AMD EPYC, Intel Xeon).", "HSE06 single point, 4 runs (164 atoms): 398 to 776 s each on 16 vCPUs (AMD EPYC)."]}